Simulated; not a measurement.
{"formula": "Mg2Ir", "space_group": "I4/mcm", "property": "plasma frequency and Fermi velocity", "method": {"name": "r²SCAN", "program": "The DFT code and BoltzTraP2 26.3.1", "known_error": "In our tests on 28 metals, its plasma frequencies missed the measured ones by 13% in the median and were mostly too high, most of all in the magnets Fe and FeSn, at 1.7 and 2.6 times the measured."}, "notes": ["BoltzTraP2 interpolated the bands from 1183 irreducible k-points. The sums over the Fermi surface are at 300 K, without spin–orbit coupling. The plasma frequency is Drude's, unscreened. All electrons are taken to have one mean free path λ, which isn't calculated. Correlations that make electrons heavier are left out."], "caution": "The crystal's structure or ground state is in some doubt; see the notes after the results.", "structure": {"cell": {"a": 6.231, "c": 5.765}, "sites": [["Mg", "8h", 0.1954, 0.6954, 0], ["Ir", "4a", 0, 0, 0.25]], "relaxed_in": "r²SCAN", "starting_structure": "a calculated one from the Alexandria database"}, "values": {"plasma_frequency_eV": 5.27, "rms_fermi_velocity_1e5_m_per_s": 6.81, "resistivity_times_mean_free_path_1e-16_ohm_m2": 12.5, "lowest_plasma_frequency_eV": 4.46, "highest_plasma_frequency_eV": 5.63, "resistivity_times_mean_free_path_along_best_axis_1e-16_ohm_m2": 11.0, "resistivity_times_mean_free_path_along_worst_axis_1e-16_ohm_m2": 16.9}, "ground_state": {"method": "r²SCAN", "program": "dft", "energy_above_hull_meV_per_atom": 32, "magnetic_order": "none"}, "notes_on_the_results": {"notes": ["The plasma frequency is 5.63 eV in the ab plane and 4.46 along c, with a root mean square of 5.27. On their own k-mesh, these sums have 0.43 states per eV and atom at the Fermi level.", "The resistivity times λ is 11.0 × 10⁻¹⁶ Ω m² in the ab plane and 16.9 along c, with a harmonic mean of 12.5.", "The remaining notes are on the crystal's structure and ground state.", "Another structure of this formula, one built by analogy with a form of Mg₂Rh, in space group I4/mmm, lies 15 meV per atom below the crystal.", "Spin–orbit coupling takes the ground state's density of states at the Fermi level from 0.43 to 0.54 per eV per atom."]}, "run_times": {"this_property": ["r²SCAN single point with band energies, 2 runs (6 atoms, 8×8×8 k-mesh): 15 s (bands at 75 k-points) and 29 s (bands at 180 k-points) on 4 vCPUs (Intel Xeon).", "r²SCAN single point with band energies, 5 runs (6 atoms, 8×8×8 k-mesh): from 6 s to 13 s (both of those: bands at 320 k-points) on 16 vCPUs, summing to 44 s.", "BoltzTraP2, band interpolation and Boltzmann transport, 4 runs (6 atoms, 5 bands): from 11 s (75 irreducible k-points) to 19 s (1,183 irreducible k-points) on 4 vCPUs (AMD EPYC), summing to 54 s.", "Together these used 18 vCPU-minutes."]}}